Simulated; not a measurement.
{"formula": "PaHS2", "space_group": "R3m", "property": "one free layer's structure and bands, and the energy to peel it off the crystal", "method": {"name": "r²SCAN+rVV10, with HSE06 for the gap that is marked so", "program": "dft", "known_error": "In our tests its exfoliation energies lay within the wide scatter of measurements for three crystals and 35% under the one measurement for a fourth, the gaps of 11 monolayers were on average a fifth narrower than tunnelling spectra give on a substrate (which itself narrows them), and the ionisation energies of three dichalcogenides were within 0.15 eV of the usual values on a substrate, so that with the narrow gaps their affinities came out 0.4 to 0.6 eV too large, while wide-gap BN's ionisation energy was 1.5 eV too small. Those tests were all without HSE06."}, "notes": ["The layer's other figures leave out spin–orbit coupling.", "The shortest contact between the crystal's layers is S–S.", "The layer was relaxed with about 14 Å of vacuum between its images, keeping its symmetry, and wasn't tested for distortions or unstable vibrations. Its cell is converged to about 0.3% by its stress, with any steps made between relaxations in fixed cells.", "The space group and the ground state are the bulk crystal's, as are the sizes of the errors in the later notes, though their warnings about the method hold for the layer too.", "The remaining notes are on the crystal's structure and ground state.", "Few compounds of Pa have been made, so a missing competing phase is likelier than usual.", "The gap in r²SCAN+rVV10 is typically 20 to 30% too narrow, by our tests.", "With spin–orbit coupling a gap in r²SCAN+rVV10 is usually too narrow, so it needn't be nearer the real one than the gap without."], "caution": "Some of these results are doubtful; see the notes after them.", "values": {"exfoliation_energy_meV_per_Å2": 17.7, "exfoliation_energy_meV_per_atom": 55, "layer_band_gap_eV": 1.86, "layer_gap_is_direct": false, "layer_least_direct_gap_eV": 2.0, "layer_valence_top_at": "a point 0.6 of the way from Γ to K", "layer_conduction_bottom_at": "K", "layer_band_gap_hse06_eV": 2.61, "layer_band_gap_with_spin_orbit_eV": 1.69, "layer_ionisation_energy_eV": 7.36, "layer_electron_affinity_eV": 5.5, "layer_magnetic_order": "none", "layer_thickness_between_outermost_nuclei_Å": 3.27, "layer_strain_when_freed_percent": 0.0, "layer_spacing_in_the_crystal_Å": 6.27, "shortest_contact_between_layers_Å": 3.71}, "structure": {"free_layer": {"layer_group_in_its_standard_setting": "p-6m2", "cell": {"a": 3.797, "b": 3.797, "gamma": 120.0}, "columns": ["element", "x", "y", "height_Å"], "atoms": [["Pa", 0.0, 0.0, 0.0], ["H", 0.3333, 0.6667, 0.0], ["S", 0.6667, 0.3333, -1.636], ["S", 0.6667, 0.3333, 1.636]], "relaxed_in": "r²SCAN+rVV10"}, "bulk_crystal": {"cell": {"a": 3.797, "c": 18.799}, "sites": [["Pa", "3a", 0, 0, 0], ["H", "3a", 0, 0, 0.3334], ["S", "3a", 0, 0, 0.5797], ["S", "3a", 0, 0, 0.7537]], "relaxed_in": "r²SCAN+rVV10", "starting_structure": "a calculated one from the Alexandria database"}}, "ground_state": {"method": "r²SCAN+rVV10", "program": "dft", "energy_above_hull_meV_per_atom": 11, "magnetic_order": "none"}, "notes_on_the_results": {"notes": ["Where the edges lie is less sure than the gap, since other valleys may come close.", "In HSE06, by the DFT code, at the same positions and without spin–orbit coupling, the layer's gap is 2.61 eV, indirect by 0.23 eV. The crystal's gap in HSE06 is 2.30 eV.", "In the DFT code's r²SCAN+rVV10, the layer's gap is 1.69 eV with spin–orbit coupling and 1.86 eV without."]}, "run_times": {"this_property": ["r²SCAN+rVV10 single point, 5 runs (4 atoms): from 4 s to 7 s (both of those: 180 k-points) on 4 vCPUs (AMD EPYC), summing to 29 s.", "r²SCAN+rVV10 relaxation in a fixed cell (4 atoms, 36 k-points, cell with vacuum, 2 steps): 4 s on 4 vCPUs (AMD EPYC).", "r²SCAN+rVV10 single point with band energies, 6 runs (4 atoms, 36 k-points, cell with vacuum): from 6 s (bands at 26 k-points) to 12 s (bands at 43 k-points) on 4 vCPUs (AMD EPYC), summing to 61 s.", "HSE06 single point with band energies, 2 runs (4 atoms): 25 s (108 k-points, bands at 5 k-points) and 31 s (72 k-points, bands at 2 k-points, cell with vacuum) on 16 vCPUs (AMD EPYC).", "r²SCAN+rVV10+SOC single point with band energies (4 atoms, 54 k-points, bands at 14 k-points, cell with vacuum): 10 s on 4 vCPUs (AMD EPYC).", "r²SCAN+rVV10+SOC single point with band energies (4 atoms, 54 k-points, with a search for the band edges over many further k-points, cell with vacuum): 7 s on 16 vCPUs (AMD EPYC).", "Together these used 24 vCPU-minutes."]}}